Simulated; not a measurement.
{"formula": "TaTeO5", "space_group": "P1", "property": "surface energy and band edges", "of": {"face": "(1 -1 1)", "terminations": ["half a plane of O, with Te at 0.09 Å and O at 0.23 Å beneath it as cut", "half a plane of O, with O at 0.09 Å and TaO at 0.36 Å beneath it as cut"]}, "method": {"name": "r²SCAN on a slab", "program": "dft"}, "notes": ["The cut leaves half of one plane on each side, and a face that ends in a whole plane can have very different values.", "The cut breaks 5.7 Ta–O (1.92 to 2.45 Å) and 5.7 Te–O (1.87 to 1.99 Å) bonds per nm², for the two new faces together.", "The slab's two sides differ, so its energy and stress are their means, and any pair of numbers is in the order of the terminations.", "The slab is bare and stoichiometric. A learned potential (PET-OMat) chose its cut.", "The values leave out spin–orbit coupling.", "The remaining notes are on the crystal's structure and ground state.", "The gap in r²SCAN is typically 20 to 30% too narrow, by our tests."], "caution": "Some of these results are doubtful; see the notes after them.", "values": {"mean_surface_energy_J_per_m2": null, "ionisation_energy_eV": null, "electron_affinity_eV": null}, "structure": {"cell": {"a": 4.83, "b": 5.51, "c": 7.335, "alpha": 69.7, "beta": 73.77, "gamma": 76.38}, "sites": [["Ta", "1a", 0, 0, 0], ["Ta", "1a", 0.0314, 1.002, 0.5026], ["Te", "1a", 0.4866, 0.5218, 0.7205], ["Te", "1a", 0.5301, 0.506, 0.2197], ["O", "1a", 0.1669, 0.6626, 0.1496], ["O", "1a", 0.1944, 0.8272, 0.7694], ["O", "1a", 0.206, 0.2958, 0.8259], ["O", "1a", 0.3372, 0.2081, 0.3904], ["O", "1a", 0.3469, 0.6736, 0.4727], ["O", "1a", 0.6279, 0.3913, 0.9635], ["O", "1a", 0.6537, 0.8955, 0.0303], ["O", "1a", 0.7609, 0.7517, 0.6135], ["O", "1a", 0.7664, 0.2618, 0.6134], ["O", "1a", 0.9585, 0.0853, 0.2426]], "relaxed_in": "r²SCAN", "starting_structure": "a calculated one from the Alexandria database", "slab": {"atoms": 168, "thickness_A": 17.0, "surface_cell": {"a": 8.14, "b": 15.14, "gamma": 95.3}}}, "ground_state": {"method": "r²SCAN", "program": "dft", "energy_above_hull_meV_per_atom": 64, "magnetic_order": "none"}, "notes_on_the_results": {"notes": ["As cut, the slab has an electric field inside, from a polar cut or from charge that passes between its sides, and it wasn't relaxed. Another termination of this face needn't have one. Such a field tilts a slab's levels, and makes its energy depend on its thickness. So its figures are unreliable, and none is given as a value."], "on_the_method": {"known_error": "None applies, since it gives no value."}}, "run_times": {"this_property": ["The learned potential PET-OMat, first guess at the structure, which DFT may not use (14 atoms): 18 s on 4 vCPUs (AMD EPYC).", "The learned potential PET-OMat, screening and relaxations of candidate slabs, 6 runs (at most 128 atoms): from 2.5 min (1 face) to 11 min (14 faces) on 16 vCPUs, summing to 30 min.", "r²SCAN single point, 29 runs: from 9 s (14 atoms, 220 k-points) to 7.8 min (70 atoms, 96 k-points, cell with vacuum) on 16 vCPUs, summing to 74 min.", "r²SCAN single point, 5 runs (14 atoms): from 20 s (81 k-points) to 28 s (80 k-points) on 4 vCPUs (Intel Xeon), summing to 2.0 min.", "r²SCAN relaxation in a fixed cell, 5 runs (cell with vacuum): from 31 s (56 atoms, 6 k-points, 9 steps) to 11 min (84 atoms, 25 k-points, 13 steps) on 16 vCPUs, summing to 21 min.", "r²SCAN single point with band energies, 2 runs (84 atoms, bands at 20 k-points, cell with vacuum): 1.8 min (20 k-points) and 7.9 min (56 k-points) on 16 vCPUs.", "r²SCAN single point with band energies (14 atoms, 60 k-points, bands at 1 k-point): 23 s on 4 vCPUs (Intel Xeon).", "HSE06 single point with band energies (14 atoms, 60 k-points, bands at 5 k-points): 47 s on 16 vCPUs (Intel Xeon).", "HSE06 single point (56 atoms, 6 k-points, cell with vacuum): 66 s on 16 vCPUs (AMD EPYC).", "Together these used 37 vCPU-hours.", "These runs were for 7 cuts of its faces together."]}}